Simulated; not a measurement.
{"formula": "MoBi2S", "space_group": "C2/m", "property": "Bader charges", "method": {"name": "r²SCAN+rVV10, with Bader's analysis of the density", "program": "our DFT code", "known_error": "In our tests on over 100 crystals, our DFT code's and VASP's mean charges of an element differed by 0.01 e in the median, and by about 0.3 e at most, in perchlorates, where our DFT code's match a calculation with all the electrons."}, "notes": ["Sites are numbered by element in the order of the structure's list, and are given only where an element's atoms differ by 0.05 e or more.", "A Bader charge is not an oxidation state: in a salt it's usually smaller, and in an alloy it also counts how the atoms share the space.", "Our own script averages the atoms' charges, and gives any maximum of the density on a bond between two like atoms of a non-metal or metalloid to those atoms.", "Electrons between the atoms, as in an electride, count as an atom's unless the density has a maximum there.", "The values leave out spin–orbit coupling."], "structure": {"cell": {"a": 18.795, "b": 3.277, "c": 6.647, "beta": 96.09}, "sites": [["Mo", "4i", 0.2435, 0, 0.3351], ["Bi", "4i", 0.0132, 0, 0.7775], ["Bi", "4i", 0.1706, 0, 0.9168], ["S", "4i", 0.3414, 0, 0.5918]], "relaxed_in": "r²SCAN+rVV10", "starting_structure": "a calculated one from the Alexandria database"}, "values": {"mean_charges_e": {"Mo": 0.85, "Bi": -0.02, "S": -0.81}, "charges_of_unlike_sites_e": {"Bi1": 0.12, "Bi2": -0.16}, "mean_basin_volumes_Å3": {"Mo": 14.7, "Bi": 31.9, "S": 23.4}}, "ground_state": {"method": "r²SCAN+rVV10", "program": "our DFT code", "energy_above_hull_meV_per_atom": 59, "magnetic_order": "none"}, "run_times": {"this_property": ["Our DFT code, r²SCAN+rVV10 single point with Bader charges (8 atoms, 450 k-points): 16 s on 16 vCPUs (Intel Xeon)."]}}